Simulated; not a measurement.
{"material": "amorphous Si₇₂Ba₁₉Mg₉ oxynitride with 59% N", "nominal_atomic_percent": {"Ba": 8.16, "Mg": 3.87, "N": 33.66, "O": 23.39, "Si": 30.93}, "how_its_cells_were_made": "The learned potential PET-MAD-S 1.6 cooled 6 melts of about 101 atoms (starting temperature 3400 to 4200 K) at 76 to 93 K/ps, with its pressure corrected to DFT's, to 45% of their starting temperature, and then to 300 K in a few ps. VASP, in r²SCAN+rVV10 without spin, then relaxed each glass's atoms and volume at 0 K. Springs kept the hot anions from pairing. So fast a quench leaves more disorder than a real glass has, and the composition may really crystallise or unmix.", "cell": "Number 3 of 6. One cell's values scatter about the glass's.", "atoms_in_the_cell": {"Ba": 8, "Mg": 4, "N": 34, "O": 23, "Si": 31}, "structure": {"method": "A learned potential's quench, last relaxed in r²SCAN+rVV10 by our DFT code.", "cubic_cell_side_angstrom": 11.301, "positions_angstrom": {"Ba": [[5.57, 0.42, 0.53], [5.86, 2.54, 8.53], [7.23, 7.66, 6.17], [10.61, 9.53, 3.31], [2.31, 9.43, 8.9], [7.32, 4.18, 1.81], [2.24, 0.27, 4.73], [9.01, 9.59, 9.37]], "Mg": [[2.04, 5.62, 0.36], [3.86, 5.53, 6.96], [10.17, 4.29, 10.01], [10.28, 2.43, 4.93]], "N": [[2.31, 7.77, 5.36], [3.66, 1.92, 10.3], [1.27, 0.86, 0.09], [11.17, 4.79, 5.67], [11.25, 9.71, 10.96], [9.15, 3.24, 6.49], [3.42, 0.98, 2.02], [0.71, 6.51, 3.54], [3.72, 6.0, 3.49], [7.93, 7.86, 0.12], [5.03, 4.2, 5.77], [5.17, 8.33, 4.39], [9.98, 5.38, 8.25], [3.74, 9.94, 6.3], [9.21, 10.05, 6.69], [0.72, 9.94, 6.35], [4.13, 8.6, 2.15], [1.0, 2.87, 9.31], [4.03, 2.97, 3.81], [1.67, 10.09, 2.18], [4.78, 1.28, 6.21], [10.1, 2.69, 2.87], [10.45, 7.37, 1.3], [6.42, 10.24, 7.04], [6.2, 6.62, 2.24], [0.37, 4.73, 1.4], [7.74, 1.05, 2.31], [1.84, 7.7, 0.43], [10.43, 7.37, 10.12], [3.22, 4.67, 10.24], [2.18, 4.76, 7.64], [2.39, 4.87, 5.08], [10.64, 1.02, 7.57], [0.74, 7.56, 7.84]], "O": [[9.72, 5.79, 3.29], [5.54, 11.08, 3.49], [3.21, 10.19, 0.21], [10.7, 0.49, 4.96], [9.04, 5.91, 5.67], [1.21, 2.57, 6.46], [10.29, 0.29, 1.52], [7.93, 1.09, 7.36], [9.01, 5.26, 0.01], [10.78, 7.68, 5.38], [10.06, 0.57, 10.28], [5.65, 3.4, 11.19], [3.36, 3.66, 1.29], [0.75, 5.47, 9.84], [9.03, 2.67, 9.16], [7.76, 11.27, 4.86], [1.51, 2.67, 2.9], [9.05, 2.39, 0.45], [7.43, 0.8, 10.15], [1.86, 0.71, 8.57], [4.62, 7.29, 6.79], [6.5, 2.21, 4.33], [6.69, 9.28, 2.16]], "Si": [[5.02, 10.95, 6.5], [9.74, 4.8, 6.7], [9.24, 2.04, 7.59], [7.83, 10.97, 6.49], [1.9, 4.41, 9.22], [2.35, 0.01, 1.2], [2.64, 8.95, 1.29], [10.64, 10.92, 6.38], [3.14, 2.53, 2.44], [11.11, 11.27, 0.1], [3.93, 8.36, 5.75], [0.8, 1.83, 7.91], [4.03, 3.42, 11.05], [2.05, 1.6, 10.03], [9.27, 1.55, 1.91], [5.31, 9.51, 3.12], [0.77, 8.25, 6.3], [8.79, 1.56, 10.37], [10.55, 6.14, 4.74], [4.8, 7.19, 3.01], [11.13, 6.53, 8.78], [6.95, 0.76, 3.72], [5.12, 2.56, 5.16], [0.2, 3.38, 2.3], [0.19, 8.11, 0.07], [11.01, 6.08, 2.25], [2.18, 6.41, 4.3], [6.96, 7.83, 1.43], [1.39, 4.26, 6.28], [3.92, 4.54, 4.47], [9.3, 6.84, 0.03]]}}, "density": {"method": "The volume that VASP's r²SCAN+rVV10 gave after the learned potential's quench.", "known_error": "It was 4% from the measured density (root mean square) in 45 oxide glasses and dense films.", "g_per_cm3": 3.35}, "thermal_conductivity": {"method": "Calculated by the harmonic theory of Allen and Feldman, in r²SCAN+rVV10 without spin, by our plane-wave PAW DFT code. That relaxed the cell's atoms again at its volume, to 0.003 eV/Å, and found its force constants by perturbation theory, at 500 eV and Γ. They were interpolated to 4×4×4 wavevectors, with the long-ranged forces of the Born charges. A mode's diffusivity sums its couplings to the others by the heat flux, and we gave that sum's delta function a Gaussian's standard deviation of 1.5 meV, which is four spacings of the lower half of the modes. The modes have Bose–Einstein statistics, and the structure is frozen at every temperature. Anharmonicity, the long free paths of sound waves, any electrons' heat and a film's interfaces are left out.", "known_error": "It usually reads low, and it failed its check on films. For about 55 bulk oxide glasses at room temperature, it gave a median 0.8 of the measured value, and 0.65 to 1.1 for eight in ten. About a quarter of those were measured as diffusivities, which we multiplied by our own heat capacities. For 19 oxide and nitride films the median was 0.8 too, but that range was 0.5 to 1.6, and it predicted the changes between one laboratory's films no better than assuming none. In–Zn and In–Ga–Zn oxides read 0.45 to 0.75, and no oxide of Hf or Zr could be checked. Other temperatures are nearly unchecked, and the cold values can be much lower still, as Si₃N₄'s was at 100 K.", "at_300_k_w_per_m_k": 0.737, "along_x_y_and_z_at_300_k_w_per_m_k": [0.643, 0.828, 0.74], "by_temperature_w_per_m_k": {"100 K": 0.332, "150 K": 0.483, "200 K": 0.594, "250 K": 0.676, "300 K": 0.737, "400 K": 0.819, "500 K": 0.869, "600 K": 0.901}}, "dielectric_response": {"method": "Perturbation theory in r²SCAN+rVV10 by our DFT code, on a shifted 2×2×2 mesh, with the ions' part from the harmonic modes at Γ. One soft mode can dominate that part in a cell.", "known_error": "These weren't themselves checked against measurements. In 356 oxide cells both constants were a median 2% above those of a method in VASP, whose static constant erred by about 25% against measured oxides. That one was 1.6 to 1.8 times too high for five of nine films with much La or Zr, and only 0.4 to 0.6 of the four highest measured constants, those of Nb₂O₅, SrTa₂O₆, LaLuO₃ and a bismuth borate.", "electronic_dielectric_constant": 3.3, "static_dielectric_constant": 8.99, "mean_born_charges_e": {"Ba": 2.68, "Mg": 2.04, "N": -2.26, "O": -1.94, "Si": 2.97}}, "run_times": ["r²SCAN+rVV10 relaxation, perturbation theory with a field and Allen–Feldman sums in our DFT code (100 atoms): 429 s on 16 vCPUs (AMD EPYC)."]}